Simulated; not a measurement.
{"formula": "Ba3La2Cr2Ti3O15", "space_group": "Cmmm", "property": "magnetic ground state among collinear orders", "method": {"name": "r²SCAN+U (U = 1 eV on Cr and 1.4 eV on Ti)", "program": "dft", "known_error": "On oxides and halides with a U in our tests, it told rightly whether a magnet has a net moment or is an antiferromagnet in 158 of 184, missed measured ordered moments by 0.3 μB on average, and gave an order to 10 of 11 that really have none. Its competing phases and elements may have used one too. Put on one zero, their energies agreed within 0.13 meV per atom in nine of ten, but about one magnetic run in fifty ended in another state."}, "notes": ["The moments are spins alone, and a site's is that within a sphere whose radius is about 0.4 of its atom's shortest bond.", "In our tests on oxides, the gap in r²SCAN with a U missed measured ones by 0.5 eV on average, and was about as often too wide as too narrow."], "caution": "Some of these results are doubtful; see the notes after them.", "values": {"magnetic_order": "antiferromagnetic", "kind_of_order_is_decided_in_this_method": true, "net_moment_μB_per_formula_unit": 0.0, "site_moments_μB": {"Cr": [2.34, -2.34]}, "list_of_orders": [{"order": "the ground state's order (spins opposed in all of the Cr–Cr pairs at 3.93 Å, all at 3.96 Å and none at 11.16 Å)", "energy_meV_per_magnetic_atom": -69}, {"order": "spins opposed in all of the Cr–Cr pairs at 3.93 Å, all at 3.96 Å and all at 11.16 Å", "energy_meV_per_magnetic_atom": -69}, {"order": "spins opposed in half of the Cr–Cr pairs at 3.93 Å, all at 3.96 Å and all at 11.16 Å", "energy_meV_per_magnetic_atom": -56}, {"order": "spins opposed in half of the Cr–Cr pairs at 3.93 Å, all at 3.96 Å and none at 11.16 Å", "energy_meV_per_magnetic_atom": -56}, {"order": "parallel spins", "energy_meV_per_magnetic_atom": 0}]}, "structure": {"cell": {"a": 5.611, "b": 27.81, "c": 3.951}, "sites": [["Ba", "2a", 0, 0, 0], ["Ba", "4i", 0, 0.3977, 0], ["La", "4i", 0, 0.2029, 0], ["Cr", "4j", 0, 0.2988, 0.5], ["Ti", "2c", 0.5, 0, 0.5], ["Ti", "4j", 0, 0.1025, 0.5], ["O", "2b", 0.5, 0, 0], ["O", "4f", 0.25, 0.25, 0.5], ["O", "4i", 0, 0.1042, 0], ["O", "4i", 0, 0.295, 0], ["O", "8q", 0.2366, 0.1533, 0.5], ["O", "8q", 0.2494, 0.4489, 0.5]], "relaxed_in": "r²SCAN+U (U = 1 eV on Cr and 1.4 eV on Ti)", "starting_structure": "a calculated one from the Materials Project"}, "ground_state": {"method": "r²SCAN+U", "program": "dft", "energy_above_hull_meV_per_atom": 13}, "notes_on_the_results": {"notes": ["By their coarse meshes of k-points, the list's energies can be several meV off.", "Spins are opposed in all of the Cr–Cr pairs at 3.90 Å and in all at 3.95 Å. The pairs that O bridges at over 140° are Cr–O–Cr at 3.90 Å (180°) and 3.95 Å (174°), all opposed.", "This is the lowest state found from 13 collinear starts. The list's distances and energies, per Cr, are from rougher runs with fewer k-points, on the structure relaxed from parallel spins. With the two compared states relaxed and with the full k-points, this state lies 73 meV per Cr below parallel spins. The list leaves out further states, from −37 up."]}}